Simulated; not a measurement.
{"formula": "LiBa3Os2O9", "space_group": "P6_3/mmc", "property": "optical response and colour of a metal", "method": {"name": "r²SCAN", "program": "dft", "known_error": "In our tests on 21 metals, its reflectance near 633 nm missed the measured one by 4 percentage points in the median, but by 19 to 28 in copper, TiN and AuAl₂, and in an earlier test by 38 in VN."}, "notes": ["The spectrum is that of independent particles, without local fields or spin–orbit coupling. The free electrons' damping isn't calculated, but taken as 0.1 eV. The transitions between bands are smeared by 0.1 eV, and their lifetimes, which would smooth peaks and dips, are left out.", "A reflectance is a flat surface's at normal incidence, and the colour is that of its mirror reflection in daylight. They and ε are means over polarisations. The film is free-standing and has that mean ε, and the sunlight is AM1.5G. The sphere is far smaller than the wavelength, and a value for a range is a mean over photon energy. The dip is the lowest clear local minimum from 390 to 750 nm, and its place is only rough.", "These are the figures of the magnetic order that is given, and can change much with that order. The plasma energy and colour can be far off if the moments are false.", "The lowest plasmon is taken as the first energy at which ε₁ rises through zero with an ε₂ under 2, or under 5 if that zero is sharp. The strongest peak of energy loss can lie far higher.", "The remaining notes are on the crystal's structure and ground state.", "A real form can lie above another if it is made at high pressure or temperature. DFT can also misrank two forms, as r²SCAN puts rutile above anatase, and hcp Co above bcc.", "Without a U, r²SCAN can turn an insulating oxide or halide with moments into a metal.", "The magnetic orders were compared without spin–orbit coupling, which is strong on Os, and can change which is lowest.", "r²SCAN can give a metal moments that are too large, or that the real one lacks, and can choose the wrong order."], "caution": "The crystal's structure or ground state is in some doubt; see the notes after the results.", "values": {"unscreened_plasma_energy_of_free_electrons_eV": 0.55, "least_unscreened_plasma_energy_over_polarisations_eV": 0.45, "polarisation_of_plasmon_and_onset": "along c", "lowest_plasmon_eV": 0.48, "interband_onset_eV": null, "width_of_clear_window_above_plasmon_eV": 0.57, "reflectance_percent": {"450 nm": 19, "550 nm": 31, "633 nm": 25, "650 nm": 23}, "permittivity_at_633_nm": {"ε1": 7.9, "ε2": 5.2}, "dip_in_reflectance": {"wavelength_nm": 480, "reflectance_percent": 15}, "interband_ε2": {"0.5 eV": 1.2, "0.75 eV": 0.34, "1 eV": 0.65, "1.25 eV": 5.8, "1.5 eV": 3.5, "2 eV": 6.3, "3 eV": 3.3, "5 eV": 2.1}, "colour_CIELAB": {"L*": 61, "a*": -12, "b*": 17, "C*": 20}, "sunlight_absorbed_by_an_opaque_piece_percent": 77, "daylight_through_a_10_nm_film_percent": 70, "width_of_hyperbolic_range_eV": 0.13, "absorption_of_a_small_sphere_in_water_um2_per_um3": {"400 to 700 nm": 9.1, "700 to 1350 nm": 3.6}, "mean_interband_ε2_from_800_to_2500_nm": 2.3}, "structure": {"cell": {"a": 5.82, "c": 14.042}, "sites": [["Li", "2a", 0, 0, 0], ["Ba", "2b", 0, 0, 0.25], ["Ba", "4f", "1/3", "2/3", 0.0867], ["Os", "4f", "1/3", "2/3", 0.6604], ["O", "6h", 0.5075, 0.015, 0.25], ["O", "12k", 0.1768, 0.3536, 0.588]], "relaxed_in": "r²SCAN", "starting_structure": "a measured one from the Crystallography Open Database"}, "ground_state": {"method": "r²SCAN", "program": "dft", "energy_above_hull_meV_per_atom": 15, "magnetic_order": "ferromagnetic"}, "notes_on_the_results": {"notes": ["The free electrons' plasma energy is 0.55 eV (0.5 across c and 0.7 along c). The plasmon is given for light polarised along c, where the crystal conducts best. With the transitions between bands, the lowest plasmon lies at 0.48 eV, where that polarisation's ε₁ rises through zero and ε₂, with the free electrons' part, is 1.0. By axis, the lowest plasmons are: 0.63 eV across c and 0.48 eV along c.", "Up to 8 eV, the mean ε₂ of the transitions between bands has local peaks of 6.7 at 1.3 eV, 6.8 at 2.0 eV, 4.8 at 3.4 eV and 6.1 at 7.1 eV. For light polarised along c, the ε₂ of the transitions between bands is already over 1 at 0.3 eV, the lowest energy that is looked at, so no onset is given. But it falls under 1 higher up. Counting only energies below 5 eV, it stays there longest from 0.42 eV, and that stretch ends at 1.05 eV. It stays under 1 from the plasmon up to 1.05 eV, which is a clear window of 0.57 eV.", "At 633 nm, by axis, ε is 5.1 + 0.09i across c and 14 + 16i along c. Depending on the polarisation, it reflects 15% across c and 45% along c, a contrast of 30 points.", "Between 0.5 and 5 eV, a small sphere of it in water absorbs with its most prominent peak at 0.54 eV, where its cross-section for each volume is 35 μm² per μm³ and ε is −3.2 + 1.0i for the polarisation that absorbs most. The sphere's plasmon needs ε₁ near −3.5 and a small ε₂.", "From 2.35 eV to 2.48 eV the crystal is hyperbolic: ε₁ is negative for one polarisation and positive for another, and in both larger in size than ε₂. The loss matters least at 2.44 eV, where ε is 6.7 + 0.52i across c and −2.5 + 2.1i along c. Its lower end is set by the negative ε₁, and just beyond it ε is −4.6 + 4.7i along c. Its upper end is set by the negative ε₁, and just beyond it ε is −1.4 + 1.4i along c.", "The remaining notes are on the crystal's structure and ground state.", "The crystal lies 15 meV per atom above another structure of this formula, one from Alexandria in space group P-3m1.", "The Os ions lie on a symmetry axis and, by a rough count from the net moment, may have their d level partly filled. Uniform strains that split it led to no clearly lower state, but no run started from a Jahn–Teller distortion that alternates from ion to ion. So r²SCAN could have missed a gap that needs such a distortion, or an order of the orbitals or charges.", "The ground state's Fermi level lies about 0.3 eV below a gap of about 0.5 eV, with 2 holes between them for every 30 atoms."]}, "run_times": {"this_property": ["r²SCAN single point with independent-particle optics (30 atoms, 400 k-points, 302 bands, k·p interpolation between the k-points, spin-polarised): 2.8 min on 16 vCPUs (AMD EPYC)."]}}